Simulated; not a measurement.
{"material": "Nb₃Os on AlSb(001)", "family": "metallic compounds on III–V and II–VI semiconductors", "design": {"semiconductor": "AlSb", "face": "(001)", "contact": "Nb3Os"}, "name": "Nb₃Os on AlSb(001)", "semiconductor": "AlSb", "semiconductor_face": "(001)", "contact": "Nb3Os", "contact_structure": "relaxed from COD 1523064", "contact_space_group": "Pm-3n", "spin": "none, so any magnetic order is left out", "terminating_element": null, "segregated_element": null, "method": "Periodic cells of alternating semiconductor and contact, each with two interfaces and its own orientation of the contact, which takes the strain. The learned potential PET-MAD chose each cell's endings and arrangement. Our DFT code then relaxed all but the semiconductor's middle in r²SCAN (PAW, 480 eV). A barrier joins r²SCAN's Fermi level to the bulk's HSE06 band edges through the electrostatic potential in that middle, with spin–orbit coupling in the valence edge. It and the interface energy are means of the cell's two interfaces. The interface energy is against the bulk semiconductor and the strained contact, whose strain energy is the learned potential's, at the chemical potentials given, which are in the middle of any range that is left free, and against the pure element for any added atoms. That with no reservoir has each cell at the potentials that favour it least, of those that the two crystals allow. A relaxation has settled once its forces are under 0.12 eV/Å and the next step promises under 0.03 eV, or once they are under 0.35 eV/Å and two steps have gained under 0.03 eV.", "check_against_measurements": {"summary": "This method failed its comparison with measurements on such contacts. Against 47 published barriers of cleanly laid contacts on III–V crystals, nearly all pure metals and two on an antimony-covered face, it was 0.30 eV off (root mean square), and 0.19 eV too low on average. The difference between two contacts on one crystal was 0.22 eV off, which is worse than the 0.17 eV of predicting none, though the difference between two semiconductors under one metal did beat that. These compounds, the ordered alloys and interface energies are unchecked. So these values are this method's, and aren't known to be a real contact's.", "properties": {}}, "notes": ["with one cell, the barrier is that of the arrangement found, and another search could give a different one", "every interface is clean and at 0 K; the search lets the outer 3 to 4 Å of each crystal mix, which for a reactive metal can take up most or all of the contact, as that may be only 11 Å thick", "the search is short and can miss the lowest arrangement, and the barriers have no image lowering or band bending", "the k-mesh is shifted to leave out the zone's centre, so states at a band's very edge aren't sampled; a negative barrier means that the Fermi level lies in the band, and its size is rough", "VASP supplied the band edges' small steps from the k-mesh to the true extrema, and the spin–orbit shift"], "caution": "Some of these results are doubtful; see the notes after them.", "electron_barrier_eV": 1.05, "hole_barrier_eV": 0.52, "hse06_band_gap_eV": 1.57, "interface_energy_J_per_m2": 0.73, "interface_energy_with_no_reservoir_J_per_m2": 1.1, "values_are": "means over the cells", "cells_without_a_result": 0, "barrier_standard_error_eV": 0.16, "barrier_standard_error_is": "from the difference between a cell's two interfaces", "chemical_potentials_against_the_elements_eV": {"Al": -0.27, "Sb": -0.27, "Nb": -0.2, "Os": -0.61}, "cells": [{"contact_face": "(110)", "contact_strains_percent": [4.0, -1.9], "area_angstrom2": 114.6, "formula": "Al48Nb72Os18Sb54", "electron_barrier_eV": 1.05, "hole_barrier_eV": 0.52, "interface_energy_J_per_m2": 0.73, "rough_electron_barriers_at_the_semiconductors_upper_and_lower_faces_from_the_field_in_its_middle_eV": [0.89, 1.2], "k_mesh": [4, 2, 1], "largest_force_eV_per_angstrom": 0.1, "relaxation_settled": true, "thickest_mixed_layer_angstrom": 0.0, "contact_atoms": 90, "contact_atoms_over_3.6_angstrom_from_the_semiconductors": 54, "structure_from_the_learned_potential": {"lattice_angstrom": [[8.74, 0.0, 0.0], [0.0, 13.11, 0.0], [-0.698, 2.173, 39.537]], "species": ["Os", "Os", "Os", "Os", "Os", "Os", "Nb", "Nb", "Nb", "Nb", "Nb", "Nb", "Nb", "Nb", "Nb", "Nb", "Nb", "Nb", "Nb", "Nb", "Nb", "Nb", "Nb", "Nb", "Sb", "Sb", "Sb", "Sb", "Sb", "Sb", "Al", "Al", "Al", "Al", "Al", "Al", "Sb", "Sb", "Sb", "Sb", "Sb", "Sb", "Al", "Al", "Al", "Al", "Al", "Al", "Sb", "Sb", "Sb", "Sb", "Sb", "Sb", "Al", "Al", "Al", "Al", "Al", "Al", "Sb", "Sb", "Sb", "Sb", "Sb", "Sb", "Al", "Al", "Al", "Al", "Al", "Al", "Sb", "Sb", "Sb", "Sb", "Sb", "Sb", "Al", "Al", "Al", "Al", "Al", "Al", "Sb", "Sb", "Sb", "Sb", "Sb", "Sb", "Al", "Al", "Al", "Al", "Al", "Al", "Sb", "Sb", "Sb", "Sb", "Sb", "Sb", "Al", "Al", "Al", "Al", "Al", "Al", "Sb", "Sb", "Sb", "Sb", "Sb", "Sb", "Al", "Al", "Al", "Al", "Al", "Al", "Sb", "Sb", "Sb", "Sb", "Sb", "Sb", "Nb", "Nb", "Nb", "Nb", "Nb", "Nb", "Nb", "Nb", "Nb", "Nb", "Nb", "Nb", "Nb", "Nb", "Nb", "Nb", "Nb", "Nb", "Os", "Os", "Os", "Os", "Os", "Os", "Nb", "Nb", "Nb", "Nb", "Nb", "Nb", "Nb", "Nb", "Nb", "Nb", "Nb", "Nb", "Nb", "Nb", "Nb", "Nb", "Nb", "Nb", "Os", "Os", "Os", "Os", "Os", "Os", "Nb", "Nb", "Nb", "Nb", "Nb", "Nb", "Nb", "Nb", "Nb", "Nb", "Nb", "Nb", "Nb", "Nb", "Nb", "Nb", "Nb", "Nb"], "cartesian_positions_angstrom": [[2.178, 6.573, -17.12], [6.567, 6.564, -17.12], [7.99, 10.943, -17.047], [0.752, 2.188, -17.042], [5.1, 2.196, -17.036], [3.644, 10.938, -17.038], [8.711, 8.18, -16.241], [0.031, 4.961, -16.238], [2.911, 3.804, -16.187], [5.832, 9.335, -16.192], [5.752, 12.524, -16.15], [2.986, 0.612, -16.152], [4.372, 6.569, -15.484], [8.736, 13.121, -15.348], [5.838, 4.371, -15.385], [2.898, 8.765, -15.386], [1.461, 10.92, -15.337], [7.279, 2.218, -15.335], [7.214, 6.982, -14.38], [1.45, 2.662, -14.346], [7.287, 10.475, -14.346], [1.527, 6.159, -14.375], [4.35, 11.321, -14.105], [4.386, 1.816, -14.102], [6.595, 0.063, -13.458], [2.144, 13.074, -13.462], [3.71, 4.568, -13.454], [0.66, 8.749, -13.467], [8.083, 4.394, -13.467], [5.032, 8.572, -13.463], [6.656, 6.679, -11.685], [2.076, 6.431, -11.676], [2.874, 2.112, -11.591], [5.866, 11.0, -11.588], [5.69, 2.099, -11.527], [3.045, 11.013, -11.542], [6.397, 4.394, -10.162], [2.343, 8.723, -10.164], [2.13, 4.273, -10.04], [6.612, 8.837, -10.046], [6.472, 0.017, -9.956], [2.265, 13.095, -9.961], [8.621, 4.318, -8.583], [0.116, 8.795, -8.585], [8.739, 13.111, -8.533], [4.438, 8.716, -8.495], [4.302, 4.4, -8.491], [4.367, 0.001, -8.341], [4.372, 2.234, -6.914], [4.371, 6.559, -6.933], [4.37, 10.879, -6.915], [-0.014, 2.181, -6.972], [0.001, 6.557, -7.041], [0.016, 10.932, -6.972], [6.555, 10.925, -5.408], [6.555, 2.185, -5.408], [6.555, 6.555, -5.408], [2.185, 10.925, -5.408], [2.185, 2.185, -5.408], [2.185, 6.555, -5.408], [6.555, 0.0, -3.863], [6.555, 4.37, -3.863], [6.555, 8.74, -3.863], [2.185, 0.0, -3.863], [2.185, 4.37, -3.863], [2.185, 8.74, -3.863], [0.0, 8.74, -2.318], [0.0, 13.11, -2.318], [0.0, 4.37, -2.318], [4.37, 8.74, -2.318], [4.37, 13.11, -2.318], [4.37, 4.37, -2.318], [0.0, 10.925, -0.772], [0.0, 2.185, -0.772], [0.0, 6.555, -0.772], [4.37, 10.925, -0.772], [4.37, 2.185, -0.772], [4.37, 6.555, -0.772], [2.185, 6.555, 0.772], [2.185, 10.925, 0.772], [2.185, 2.185, 0.772], [6.555, 6.555, 0.772], [6.555, 10.925, 0.772], [6.555, 2.185, 0.772], [2.185, 8.74, 2.318], [2.185, 0.0, 2.318], [2.185, 4.37, 2.318], [6.555, 8.74, 2.318], [6.555, 0.0, 2.318], [6.555, 4.37, 2.318], [4.37, 4.37, 3.863], [4.37, 8.74, 3.863], [4.37, 13.11, 3.863], [0.0, 4.37, 3.863], [0.0, 8.74, 3.863], [0.0, 13.11, 3.863], [4.37, 6.555, 5.408], [4.37, 10.925, 5.408], [4.37, 2.185, 5.408], [0.0, 6.555, 5.408], [0.0, 10.925, 5.408], [0.0, 2.185, 5.408], [6.547, 2.129, 6.921], [6.56, 6.607, 6.92], [6.554, 10.926, 6.969], [2.189, 2.2, 6.951], [2.179, 6.54, 6.952], [2.184, 10.926, 6.984], [6.56, 4.368, 8.302], [2.194, 4.369, 8.503], [6.555, 13.098, 8.543], [6.56, 8.75, 8.542], [2.346, 0.015, 8.553], [2.026, 8.727, 8.554], [0.099, 0.192, 9.965], [4.273, 8.567, 9.965], [8.659, 4.34, 9.986], [4.464, 4.392, 9.995], [4.469, 0.226, 10.333], [8.642, 8.532, 10.338], [5.894, 2.298, 11.568], [7.277, 6.435, 11.565], [8.704, 10.996, 11.554], [4.472, 10.869, 11.552], [2.995, 6.484, 11.593], [1.436, 2.259, 11.6], [2.278, 12.643, 12.448], [2.156, 9.218, 12.46], [5.224, 8.263, 12.605], [7.945, 0.485, 12.617], [8.125, 3.921, 12.65], [5.042, 4.816, 12.652], [8.077, 8.732, 13.457], [5.095, 0.014, 13.472], [0.78, 6.561, 13.523], [3.647, 2.179, 13.531], [6.583, 10.927, 13.543], [2.215, 4.372, 13.608], [0.798, 11.521, 14.307], [3.635, 10.348, 14.305], [3.683, 7.143, 14.372], [0.75, 1.608, 14.38], [6.61, 6.003, 14.399], [6.561, 2.744, 14.407], [1.496, 8.755, 15.194], [2.935, -0.007, 15.205], [7.305, 13.111, 15.245], [5.865, 8.745, 15.236], [4.399, 4.375, 15.285], [0.032, 4.365, 15.288], [8.08, 10.364, 16.129], [2.248, 6.012, 16.179], [5.13, 1.611, 16.16], [8.042, 7.134, 16.151], [2.185, 2.733, 16.186], [5.091, 11.495, 16.136], [6.586, 4.372, 17.031], [0.756, -0.005, 17.008], [3.671, 8.756, 16.998], [5.135, 6.569, 17.076], [8.035, 2.177, 17.09], [2.215, 10.932, 17.049], [6.562, 9.308, 17.924], [0.726, 4.924, 17.961], [3.646, 0.558, 17.958], [0.791, 8.193, 17.943], [3.704, 3.818, 17.965], [6.614, 12.56, 17.941], [7.322, 6.557, 18.852], [1.49, 2.18, 18.874], [4.402, 10.937, 18.837], [2.947, 6.557, 18.853], [5.854, 2.182, 18.874], [0.032, 10.934, 18.837], [5.166, 8.191, 19.74], [8.068, 3.804, 19.784], [2.233, 12.56, 19.748], [5.11, 4.924, 19.763], [8.015, 0.564, 19.779], [2.187, 9.303, 19.743], [3.672, 2.187, 20.652], [6.583, 10.945, 20.618], [0.764, 6.546, 20.628], [2.218, 4.361, 20.71], [5.125, 0.014, 20.705], [8.042, 8.746, 20.667], [3.642, 7.102, 21.518], [6.559, 2.749, 21.578], [0.735, 11.504, 21.541], [6.616, 5.985, 21.547], [0.79, 1.625, 21.576], [3.709, 10.388, 21.516]]}, "structure_relaxed_in_r2scan": {"lattice_angstrom": [[8.74, 0.0, 0.0], [0.0, 13.11, 0.0], [-0.697, 2.169, 39.587]], "species": ["Os", "Os", "Os", "Os", "Os", "Os", "Nb", "Nb", "Nb", "Nb", "Nb", "Nb", "Nb", "Nb", "Nb", "Nb", "Nb", "Nb", "Nb", "Nb", "Nb", "Nb", "Nb", "Nb", "Sb", "Sb", "Sb", "Sb", "Sb", "Sb", "Al", "Al", "Al", "Al", "Al", "Al", "Sb", "Sb", "Sb", "Sb", "Sb", "Sb", "Al", "Al", "Al", "Al", "Al", "Al", "Sb", "Sb", "Sb", "Sb", "Sb", "Sb", "Al", "Al", "Al", "Al", "Al", "Al", "Sb", "Sb", "Sb", "Sb", "Sb", "Sb", "Al", "Al", "Al", "Al", "Al", "Al", "Sb", "Sb", "Sb", "Sb", "Sb", "Sb", "Al", "Al", "Al", "Al", "Al", "Al", "Sb", "Sb", "Sb", "Sb", "Sb", "Sb", "Al", "Al", "Al", "Al", "Al", "Al", "Sb", "Sb", "Sb", "Sb", "Sb", "Sb", "Al", "Al", "Al", "Al", "Al", "Al", "Sb", "Sb", "Sb", "Sb", "Sb", "Sb", "Al", "Al", "Al", "Al", "Al", "Al", "Sb", "Sb", "Sb", "Sb", "Sb", "Sb", "Nb", "Nb", "Nb", "Nb", "Nb", "Nb", "Nb", "Nb", "Nb", "Nb", "Nb", "Nb", "Nb", "Nb", "Nb", "Nb", "Nb", "Nb", "Os", "Os", "Os", "Os", "Os", "Os", "Nb", "Nb", "Nb", "Nb", "Nb", "Nb", "Nb", "Nb", "Nb", "Nb", "Nb", "Nb", "Nb", "Nb", "Nb", "Nb", "Nb", "Nb", "Os", "Os", "Os", "Os", "Os", "Os", "Nb", "Nb", "Nb", "Nb", "Nb", "Nb", "Nb", "Nb", "Nb", "Nb", "Nb", "Nb", "Nb", "Nb", "Nb", "Nb", "Nb", "Nb"], "cartesian_positions_angstrom": [[2.185, 6.582, -17.119], [6.558, 6.559, -17.122], [7.99, 10.944, -17.06], [0.748, 2.192, -17.06], [5.1, 2.206, -17.047], [3.64, 10.93, -17.044], [8.687, 8.174, -16.221], [0.051, 4.962, -16.219], [2.894, 3.794, -16.179], [5.85, 9.346, -16.18], [5.754, 12.538, -16.134], [2.983, 0.597, -16.135], [4.374, 6.57, -15.473], [8.738, 13.122, -15.367], [5.852, 4.363, -15.39], [2.89, 8.777, -15.39], [1.45, 10.912, -15.34], [7.286, 2.225, -15.34], [7.167, 6.965, -14.388], [1.418, 2.64, -14.339], [7.32, 10.497, -14.334], [1.574, 6.172, -14.392], [4.32, 11.364, -14.144], [4.42, 1.77, -14.145], [6.596, 0.061, -13.458], [2.143, 13.077, -13.459], [3.689, 4.513, -13.459], [0.624, 8.718, -13.435], [8.118, 4.417, -13.432], [5.051, 8.623, -13.461], [6.654, 6.643, -11.7], [2.082, 6.474, -11.7], [2.823, 2.165, -11.633], [5.919, 10.958, -11.636], [5.604, 2.064, -11.508], [3.135, 11.055, -11.512], [6.407, 4.356, -10.177], [2.333, 8.761, -10.178], [2.137, 4.318, -10.051], [6.601, 8.801, -10.052], [6.458, -0.014, -9.964], [2.278, 13.131, -9.966], [8.63, 4.324, -8.576], [0.108, 8.79, -8.577], [8.739, 13.113, -8.542], [4.427, 8.713, -8.492], [4.312, 4.402, -8.492], [4.368, 0.002, -8.332], [4.37, 2.237, -6.909], [4.37, 6.557, -6.93], [4.37, 10.876, -6.909], [-0.015, 2.178, -6.971], [-0.0, 6.557, -7.03], [0.014, 10.935, -6.971], [6.555, 10.925, -5.408], [6.555, 2.185, -5.408], [6.555, 6.555, -5.408], [2.185, 10.925, -5.408], [2.185, 2.185, -5.408], [2.185, 6.555, -5.408], [6.555, 0.0, -3.863], [6.555, 4.37, -3.863], [6.555, 8.74, -3.863], [2.185, 0.0, -3.863], [2.185, 4.37, -3.863], [2.185, 8.74, -3.863], [0.0, 8.74, -2.318], [0.0, 13.11, -2.318], [0.0, 4.37, -2.318], [4.37, 8.74, -2.318], [4.37, 13.11, -2.318], [4.37, 4.37, -2.318], [0.0, 10.925, -0.772], [0.0, 2.185, -0.772], [0.0, 6.555, -0.772], [4.37, 10.925, -0.772], [4.37, 2.185, -0.772], [4.37, 6.555, -0.772], [2.185, 6.555, 0.772], [2.185, 10.925, 0.772], [2.185, 2.185, 0.772], [6.555, 6.555, 0.772], [6.555, 10.925, 0.772], [6.555, 2.185, 0.772], [2.185, 8.74, 2.318], [2.185, 0.0, 2.318], [2.185, 4.37, 2.318], [6.555, 8.74, 2.318], [6.555, 0.0, 2.318], [6.555, 4.37, 2.318], [4.37, 4.37, 3.863], [4.37, 8.74, 3.863], [4.37, 13.11, 3.863], [0.0, 4.37, 3.863], [0.0, 8.74, 3.863], [0.0, 13.11, 3.863], [4.37, 6.555, 5.408], [4.37, 10.925, 5.408], [4.37, 2.185, 5.408], [0.0, 6.555, 5.408], [0.0, 10.925, 5.408], [0.0, 2.185, 5.408], [6.542, 2.133, 6.907], [6.57, 6.605, 6.908], [6.555, 10.923, 6.941], [2.186, 2.182, 6.964], [2.187, 6.558, 6.965], [2.186, 10.927, 7.004], [6.564, 4.369, 8.314], [2.196, 4.37, 8.501], [6.448, 13.093, 8.503], [6.67, 8.754, 8.506], [2.257, 0.014, 8.602], [2.122, 8.727, 8.603], [-0.046, 0.191, 9.971], [4.423, 8.553, 9.976], [8.673, 4.342, 9.991], [4.462, 4.39, 9.996], [4.41, 0.257, 10.363], [8.716, 8.496, 10.362], [5.926, 2.282, 11.554], [7.243, 6.45, 11.553], [8.684, 10.99, 11.569], [4.488, 10.868, 11.571], [2.976, 6.483, 11.608], [1.451, 2.253, 11.61], [2.306, 12.645, 12.376], [2.128, 9.207, 12.38], [5.195, 8.256, 12.626], [7.975, 0.487, 12.629], [8.15, 3.936, 12.638], [5.014, 4.796, 12.639], [8.086, 8.734, 13.484], [5.087, 0.005, 13.494], [0.773, 6.582, 13.547], [3.655, 2.153, 13.55], [6.587, 10.926, 13.594], [2.214, 4.367, 13.626], [0.842, 11.524, 14.294], [3.592, 10.331, 14.292], [3.695, 7.139, 14.384], [0.738, 1.601, 14.389], [6.579, 5.996, 14.377], [6.591, 2.739, 14.381], [1.497, 8.743, 15.214], [2.937, -0.008, 15.222], [7.315, 13.095, 15.271], [5.858, 8.756, 15.266], [4.398, 4.364, 15.293], [0.03, 4.369, 15.293], [8.091, 10.38, 16.153], [2.244, 6.014, 16.195], [5.137, 1.616, 16.175], [8.035, 7.12, 16.166], [2.187, 2.721, 16.203], [5.083, 11.467, 16.154], [6.586, 4.368, 17.052], [0.757, -0.015, 17.048], [3.676, 8.752, 17.039], [5.141, 6.56, 17.094], [8.03, 2.174, 17.106], [2.218, 10.927, 17.06], [6.582, 9.293, 17.953], [0.736, 4.917, 17.993], [3.66, 0.545, 17.983], [0.776, 8.198, 17.968], [3.689, 3.815, 17.994], [6.598, 12.554, 17.965], [7.319, 6.557, 18.88], [1.482, 2.176, 18.901], [4.405, 10.928, 18.871], [2.946, 6.554, 18.883], [5.856, 2.172, 18.902], [0.031, 10.933, 18.868], [5.154, 8.19, 19.771], [8.057, 3.807, 19.804], [2.23, 12.561, 19.784], [5.113, 4.913, 19.791], [8.024, 0.555, 19.801], [2.203, 9.293, 19.768], [3.672, 2.18, 20.708], [6.586, 10.933, 20.664], [0.763, 6.546, 20.67], [2.216, 4.355, 20.729], [5.129, 0.01, 20.723], [8.045, 8.74, 20.701], [3.64, 7.092, 21.571], [6.553, 2.733, 21.613], [0.727, 11.486, 21.581], [6.622, 5.99, 21.583], [0.789, 1.631, 21.612], [3.711, 10.386, 21.568]]}}], "notes_on_the_results": {"notes": ["in cell 1 the two interfaces together are rich in the semiconductor's anions, as the search could choose among a face's endings and add atoms; a real contact with fewer to draw on could have another barrier", "the search could add or remove atoms at the chemical potentials given, as if from a reservoir, and the interface energy includes what that gained; had the two crystals been their only source, with pure elements left over, the same cells would give 1.10 J/m², or less if those elements reacted in turn"]}, "run_times": ["structure search with the learned potential PET-MAD, 2 runs (191 to 192 atoms): 675 to 848 s each on 16 vCPUs (AMD EPYC, Intel Xeon).", "r²SCAN relaxation in our DFT code (192 atoms): 200 s on 60 vCPUs (AMD EPYC).", "r²SCAN single point in our DFT code (192 atoms): 287 s on 60 vCPUs (AMD EPYC)."]}